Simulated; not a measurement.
{"formula": "Ca2YSbO6", "space_group": "R-3", "property": "infrared spectrum", "method": {"name": "r²SCAN, from the harmonic vibrations at Γ and the Born charges", "program": "dft", "known_error": "In our tests of r²SCAN on 200 measured infrared and Raman lines of 41 crystals, half of the frequencies were within 1.6% and nine in ten within 7%, soft ones worst, but no intensity was compared with a measurement."}, "notes": ["By symmetry, the optical modes are 4Ag + 4Eg, seen in Raman spectra alone; and 5Au + 5Eu, seen in infrared spectra alone.", "Only a few kinds of bond are examined in naming a mode's motion, so it may also stretch others.", "The lines are at their harmonic, transverse frequencies. Stability away from Γ wasn't calculated. Intensities are areas, averaged over directions and for a mole of the formula as it's written. A relative one has the largest as 100, and is null where symmetry forbids the line. Brackets give the direction of the field that is absorbed. Only the main shares of the kinetic energy are given.", "The values leave out spin–orbit coupling.", "The remaining notes are on the crystal's structure and ground state.", "The gap in r²SCAN is typically 20 to 30% too narrow, by our tests."], "values": {"infrared_active_lines": 10, "strongest_line_cm-1": 381, "its_intensity_km_per_mol": 2532, "total_intensity_km_per_mol": 7957, "highest_polar_longitudinal_frequency_cm-1": 730, "lines": [{"frequency_cm-1": 132, "symmetry": "Au (∥ c)", "relative_intensity": 28, "raman_active": false, "kinetic_energy": "Ca 71%, O 25%"}, {"frequency_cm-1": 142, "symmetry": "Ag", "relative_intensity": null, "raman_active": true, "kinetic_energy": "Ca 96%"}, {"frequency_cm-1": 142, "symmetry": "Eg", "relative_intensity": null, "raman_active": true, "kinetic_energy": "O 79%, Ca 21%", "motion": "turns SbO₆ groups"}, {"frequency_cm-1": 182, "symmetry": "Eu (⊥ c)", "relative_intensity": 29, "raman_active": false, "kinetic_energy": "O 57%, Ca 33%"}, {"frequency_cm-1": 211, "symmetry": "Au (∥ c)", "relative_intensity": 15, "raman_active": false, "kinetic_energy": "Y 68%, O 26%"}, {"frequency_cm-1": 234, "symmetry": "Eu (⊥ c)", "relative_intensity": 19, "raman_active": false, "kinetic_energy": "Y 58%, O 19%"}, {"frequency_cm-1": 265, "symmetry": "Eg", "relative_intensity": null, "raman_active": true, "kinetic_energy": "Ca 79%, O 21%"}, {"frequency_cm-1": 274, "symmetry": "Eu (⊥ c)", "relative_intensity": 5, "raman_active": false, "kinetic_energy": "O 36%, Ca 26%, Sb 25%"}, {"frequency_cm-1": 326, "symmetry": "Ag", "relative_intensity": null, "raman_active": true, "kinetic_energy": "O 99%", "motion": "turns SbO₆ groups"}, {"frequency_cm-1": 333, "symmetry": "Au (∥ c)", "relative_intensity": 13, "raman_active": false, "kinetic_energy": "Sb 57%, O 32%", "motion": "bends SbO₆ groups"}, {"frequency_cm-1": 366, "symmetry": "Au (∥ c)", "relative_intensity": 6, "raman_active": false, "kinetic_energy": "O 98%", "motion": "bends SbO₆ groups"}, {"frequency_cm-1": 381, "symmetry": "Eu (⊥ c)", "relative_intensity": 100, "raman_active": false, "kinetic_energy": "O 69%, Sb 21%", "motion": "bends SbO₆ groups"}, {"frequency_cm-1": 393, "symmetry": "Ag", "relative_intensity": null, "raman_active": true, "kinetic_energy": "O 96%", "motion": "bends SbO₆ groups"}, {"frequency_cm-1": 437, "symmetry": "Eg", "relative_intensity": null, "raman_active": true, "kinetic_energy": "O 100%", "motion": "bends SbO₆ groups"}, {"frequency_cm-1": 564, "symmetry": "Eg", "relative_intensity": null, "raman_active": true, "kinetic_energy": "O 100%", "motion": "stretches Sb–O antisymmetrically"}, {"frequency_cm-1": 607, "symmetry": "Au (∥ c)", "relative_intensity": 38, "raman_active": false, "kinetic_energy": "O 94%", "motion": "stretches Sb–O antisymmetrically"}, {"frequency_cm-1": 616, "symmetry": "Eu (⊥ c)", "relative_intensity": 63, "raman_active": false, "kinetic_energy": "O 95%", "motion": "stretches Sb–O antisymmetrically"}, {"frequency_cm-1": 737, "symmetry": "Ag", "relative_intensity": null, "raman_active": true, "kinetic_energy": "O 100%", "motion": "stretches Sb–O symmetrically"}]}, "structure": {"cell": {"a": 5.765, "c": 13.951}, "sites": [["Ca", "6c", 0, 0, 0.2703], ["Y", "3a", 0, 0, 0], ["Sb", "3b", 0, 0, 0.5], ["O", "18f", 0.0331, 0.416, 0.2506]], "relaxed_in": "r²SCAN", "starting_structure": "a calculated one, made by putting other elements into a structure from the Materials Project or the Crystallography Open Database and relaxing it with the learned potential PET-OMat"}, "ground_state": {"method": "r²SCAN", "program": "dft", "energy_above_hull_meV_per_atom": 26, "magnetic_order": "none"}, "notes_on_the_results": {"notes": ["The Born charges, as means over directions and each element's atoms, are 2.40 for Ca, 3.99 for Y, 4.80 for Sb and −2.26 for O. A line's dipole needn't follow from the mean Born charges, since their principal values run from −3.12 to −1.73 for O.", "The remaining notes are on the crystal's structure and ground state.", "The crystal lies 26 meV per atom above another structure of this formula, one from our own calculations in space group P2_1/c."]}, "run_times": {"this_property": ["r²SCAN DFPT Γ-point phonons, permittivity and Born charges with their ground state (10 atoms, 4×4×4 k-mesh, further k-points of its own for the field's response): 16 s on 16 vCPUs (Intel Xeon)."]}}